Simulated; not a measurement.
{"formula": "C20H34N4O4S2", "space_group": "P-1", "property": "electric field gradients and quadrupole couplings", "method": {"name": "r²SCAN+rVV10", "program": "dft", "known_error": "In our tests on 74 crystals, 83 quadrupole couplings of various elements lay typically 10% from the measured ones, and within 25% four times in five, though small ones can be far off."}, "notes": ["The gradients are for atoms at rest. Vzz is the tensor's principal value of largest size. A coupling is the size of eQVzz/h, for the isotope's tabulated quadrupole moment Q (Stone, IAEA, INDC(NDS)-0833, 2021). A site's number counts its element's sites in the structure's order.", "Our tests had no ²H, and no ¹⁴N in a molecule. Where water or a CH₃, NH₃ or NH₄ group turns, a measured coupling is an average, and can be far smaller.", "The remaining notes are on the crystal's structure and ground state.", "In a crystal of molecules, the gap in r²SCAN+rVV10 was typically 35 to 45% narrower than by G₀W₀ in our tests."], "caution": "Some of these results are doubtful; see the notes after them.", "values": {"sites": {"C1": {"Vzz_1e21_V_per_m2": -0.33, "asymmetry": 0.41}, "C2": {"Vzz_1e21_V_per_m2": -1.76, "asymmetry": 0.15}, "C3": {"Vzz_1e21_V_per_m2": -0.63, "asymmetry": 0.82}, "C4": {"Vzz_1e21_V_per_m2": -1.52, "asymmetry": 0.72}, "C5": {"Vzz_1e21_V_per_m2": 2.18, "asymmetry": 0.84}, "C6": {"Vzz_1e21_V_per_m2": -0.4, "asymmetry": 0.26}, "C7": {"Vzz_1e21_V_per_m2": 0.68, "asymmetry": 0.33}, "C8": {"Vzz_1e21_V_per_m2": -0.3, "asymmetry": 0.21}, "C9": {"Vzz_1e21_V_per_m2": 1.08, "asymmetry": 0.26}, "C10": {"Vzz_1e21_V_per_m2": 4.2, "asymmetry": 0.71}, "H1": {"Vzz_1e21_V_per_m2": 2.71, "asymmetry": 0.03, "isotope": "2H", "quadrupole_coupling_size_MHz": 0.188, "highest_NQR_line_MHz": 0.142}, "H2": {"Vzz_1e21_V_per_m2": 2.71, "asymmetry": 0.03, "isotope": "2H", "quadrupole_coupling_size_MHz": 0.187, "highest_NQR_line_MHz": 0.142}, "H3": {"Vzz_1e21_V_per_m2": 2.77, "asymmetry": 0.02, "isotope": "2H", "quadrupole_coupling_size_MHz": 0.191, "highest_NQR_line_MHz": 0.144}, "H4": {"Vzz_1e21_V_per_m2": 2.76, "asymmetry": 0.02, "isotope": "2H", "quadrupole_coupling_size_MHz": 0.191, "highest_NQR_line_MHz": 0.144}, "H5": {"Vzz_1e21_V_per_m2": 2.93, "asymmetry": 0.09, "isotope": "2H", "quadrupole_coupling_size_MHz": 0.202, "highest_NQR_line_MHz": 0.156}, "H6": {"Vzz_1e21_V_per_m2": 2.74, "asymmetry": 0.05, "isotope": "2H", "quadrupole_coupling_size_MHz": 0.189, "highest_NQR_line_MHz": 0.144}, "H7": {"Vzz_1e21_V_per_m2": 3.4, "asymmetry": 0.19, "isotope": "2H", "quadrupole_coupling_size_MHz": 0.235, "highest_NQR_line_MHz": 0.187}, "H8": {"Vzz_1e21_V_per_m2": 2.69, "asymmetry": 0.02, "isotope": "2H", "quadrupole_coupling_size_MHz": 0.186, "highest_NQR_line_MHz": 0.14}, "H9": {"Vzz_1e21_V_per_m2": 2.71, "asymmetry": 0.02, "isotope": "2H", "quadrupole_coupling_size_MHz": 0.188, "highest_NQR_line_MHz": 0.142}, "H10": {"Vzz_1e21_V_per_m2": 2.7, "asymmetry": 0.06, "isotope": "2H", "quadrupole_coupling_size_MHz": 0.187, "highest_NQR_line_MHz": 0.143}, "H11": {"Vzz_1e21_V_per_m2": 1.14, "asymmetry": 0.3, "isotope": "2H", "quadrupole_coupling_size_MHz": 0.079, "highest_NQR_line_MHz": 0.065}, "H12": {"Vzz_1e21_V_per_m2": 2.7, "asymmetry": 0.02, "isotope": "2H", "quadrupole_coupling_size_MHz": 0.187, "highest_NQR_line_MHz": 0.141}, "H13": {"Vzz_1e21_V_per_m2": 3.1, "asymmetry": 0.2, "isotope": "2H", "quadrupole_coupling_size_MHz": 0.215, "highest_NQR_line_MHz": 0.172}, "H14": {"Vzz_1e21_V_per_m2": 2.71, "asymmetry": 0.02, "isotope": "2H", "quadrupole_coupling_size_MHz": 0.188, "highest_NQR_line_MHz": 0.142}, "H15": {"Vzz_1e21_V_per_m2": 2.81, "asymmetry": 0.04, "isotope": "2H", "quadrupole_coupling_size_MHz": 0.194, "highest_NQR_line_MHz": 0.147}, "H16": {"Vzz_1e21_V_per_m2": 2.76, "asymmetry": 0.02, "isotope": "2H", "quadrupole_coupling_size_MHz": 0.191, "highest_NQR_line_MHz": 0.144}, "H17": {"Vzz_1e21_V_per_m2": 2.76, "asymmetry": 0.03, "isotope": "2H", "quadrupole_coupling_size_MHz": 0.191, "highest_NQR_line_MHz": 0.144}, "O1": {"Vzz_1e21_V_per_m2": 11.8, "asymmetry": 0.1, "isotope": "17O", "quadrupole_coupling_size_MHz": 7.28, "highest_NQR_line_MHz": 2.18}, "O2": {"Vzz_1e21_V_per_m2": -13.9, "asymmetry": 0.27, "isotope": "17O", "quadrupole_coupling_size_MHz": 8.63, "highest_NQR_line_MHz": 2.55}, "N1": {"Vzz_1e21_V_per_m2": 5.09, "asymmetry": 0.71, "Vzz_axis": "at 32° to its shortest bond (to C)", "isotope": "14N", "quadrupole_coupling_size_MHz": 2.52, "highest_NQR_line_MHz": 2.34}, "N2": {"Vzz_1e21_V_per_m2": -8.15, "asymmetry": 0.37, "Vzz_axis": "at 83° to the line to its nearest atom, an H", "isotope": "14N", "quadrupole_coupling_size_MHz": 4.03, "highest_NQR_line_MHz": 3.39}, "S": {"Vzz_1e21_V_per_m2": 17.4, "asymmetry": 0.83, "isotope": "33S", "quadrupole_coupling_size_MHz": 29.2, "highest_NQR_line_MHz": 16.2}}}, "structure": {"cell": {"a": 7.696, "b": 7.427, "c": 10.97, "alpha": 76.38, "beta": 83.64, "gamma": 66.33}, "sites": [["C", "2i", 0.0561, 0.183, 0.0666], ["C", "2i", 0.0811, 0.4619, 0.7116], ["C", "2i", 0.0911, 0.8495, 0.8357], ["C", "2i", 0.1053, 0.2623, 0.416], ["C", "2i", 0.2188, 0.4822, 0.6279], ["C", "2i", 0.2604, 0.0386, 0.0954], ["C", "2i", 0.288, 0.6952, 0.874], ["C", "2i", 0.3965, 0.0695, 0.9879], ["C", "2i", 0.4245, 0.3529, 0.6277], ["C", "2i", 0.4479, 0.7145, 0.788], ["H", "2i", 0.0179, 0.1722, 0.9758], ["H", "2i", 0.0468, 0.3375, 0.0551], ["H", "2i", 0.0581, 0.839, 0.7439], ["H", "2i", 0.0871, 1.0016, 0.8247], ["H", "2i", 0.1055, 0.3417, 0.7939], ["H", "2i", 0.2945, 0.5429, 0.8814], ["H", "2i", 0.2696, 0.0236, 0.5476], ["H", "2i", 0.2709, 0.8826, 0.1151], ["H", "2i", 0.3025, 0.0602, 0.1815], ["H", "2i", 0.3216, 0.696, 0.9682], ["H", "2i", 0.2724, 0.4023, 0.2343], ["H", "2i", 0.3526, 0.0486, 0.9021], ["H", "2i", 0.3856, 0.1052, 0.413], ["H", "2i", 0.3836, 0.2262, 0.969], ["H", "2i", 0.4517, 0.2175, 0.701], ["H", "2i", 0.4723, 0.3056, 0.5385], ["H", "2i", 0.5128, 0.4282, 0.6454], ["O", "2i", 0.3853, 0.4188, 0.1734], ["O", "2i", 0.4238, 0.8442, 0.6904], ["N", "2i", 0.0998, 0.3961, 0.3117], ["N", "2i", 0.263, 0.1047, 0.4588], ["S", "2i", 0.1156, 0.6955, 0.5104]], "relaxed_in": "r²SCAN+rVV10", "starting_structure": "a measured one from the Crystallography Open Database"}, "ground_state": {"method": "r²SCAN+rVV10", "program": "dft", "energy_above_hull_meV_per_atom": 118, "magnetic_order": "none"}, "notes_on_the_results": {"notes": ["By Löwdin's projections, N1's p orbital along the axis of Vzz holds 1.13 electrons, and the two across it 1.42 each on average; N2's p orbital along the axis of Vzz holds 1.68 electrons, and the two across it 1.29 each on average. These counts move charge from anions to cations, so they compare only between sites with like neighbours, and to about 0.03 electron. In our tests such counts followed large changes of a gradient, but not always those of about 10%.", "Where the asymmetry is near 1, Vzz's sign and axis say little.", "The remaining notes are on the crystal's structure and ground state.", "Its volume ends 8% smaller than in the measured structure from which it began. The calculation leaves out thermal and zero-point expansion."]}, "run_times": {"this_property": ["r²SCAN+rVV10 single point with electric field gradients (64 atoms, 75 k-points): 19 s on 16 vCPUs (AMD EPYC).", "r²SCAN+rVV10 single point (64 atoms, 75 k-points): 34 s on 16 vCPUs (AMD EPYC).", "Together these used 14 vCPU-minutes."]}}